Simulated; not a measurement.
{"material": "amorphous Si₆₁H₃₄C₅ at 2.059 g/cm³", "nominal_atomic_percent": {"C": 5.0, "H": 34.0, "Si": 61.0}, "how_its_cells_were_made": "Learned potentials (NEPs) cooled 6 melts of about 130 atoms (starting temperature 2200 to 2400 K) at 4.8 to 21 K/ps, at the stated density. Of several coolings of each, the amorphous one of lowest energy was annealed by the learned potential PET-MAD. The amorphous ones were 6 from NEP89. VASP, in r²SCAN+rVV10 without spin, then relaxed each glass's atoms at 0 K. Springs hindered gas molecules from forming while it was hot. The density is an input. So fast a quench leaves far more dangling bonds than a real film has, and the composition may really crystallise or unmix.", "caution": "Some of these results are doubtful; see the notes after them.", "remarks": ["Some of these results are doubtful; see the notes after them."], "cell": "Number 5 of 6. One cell's values scatter about the glass's.", "atoms_in_the_cell": {"C": 6, "H": 44, "Si": 79}, "structure": {"method": "A learned potential's quench, last relaxed in r²SCAN+rVV10 by our DFT code.", "cubic_cell_side_angstrom": 12.349, "positions_angstrom": {"C": [[0.63, 0.9, 10.78], [1.16, 10.64, 12.2], [1.63, 1.51, 6.18], [1.87, 1.19, 2.29], [4.67, 11.52, 5.65], [3.17, 12.25, 8.7]], "H": [[0.68, 1.84, 10.22], [3.85, 2.25, 8.63], [2.37, 0.76, 6.44], [4.82, 0.85, 10.66], [4.64, 1.35, 1.17], [4.78, 10.24, 8.97], [1.85, 3.54, 4.18], [2.74, 9.86, 7.99], [1.99, 3.08, 8.79], [2.78, 1.43, 2.84], [6.2, 10.42, 7.64], [4.83, 12.25, 6.44], [1.29, 0.18, 10.32], [2.52, 0.77, 8.71], [11.84, 0.22, 1.15], [2.05, 2.5, 6.35], [8.31, 11.65, 8.9], [6.35, 0.17, 8.65], [2.11, 0.55, 1.45], [2.16, 8.3, 9.6], [0.74, 1.37, 6.8], [1.01, 10.84, 8.97], [1.16, 0.69, 2.94], [4.21, 0.2, 8.71], [2.27, 11.06, 3.95], [1.23, 11.2, 6.57], [3.5, 3.01, 0.79], [0.32, 11.31, 12.32], [1.42, 2.12, 1.92], [1.05, 10.13, 11.23], [11.96, 0.52, 10.75], [0.93, 1.08, 11.8], [1.36, 1.4, 5.13], [3.72, 9.47, 10.93], [4.21, 10.61, 6.06], [4.03, 11.93, 0.21], [2.98, 1.94, 11.06], [2.08, 11.22, 12.17], [3.53, 1.82, 4.92], [2.99, 11.66, 7.81], [2.96, 11.63, 9.57], [5.63, 11.26, 5.2], [6.39, 12.34, 12.19], [4.02, 11.93, 4.88]], "Si": [[6.09, 7.69, 6.33], [1.2, 9.34, 1.19], [5.81, 2.19, 1.53], [11.08, 2.97, 4.66], [5.33, 8.21, 4.23], [4.9, 6.53, 10.14], [5.23, 3.89, 2.97], [10.25, 9.47, 9.52], [7.1, 0.71, 2.79], [3.93, 5.71, 2.45], [0.66, 4.32, 4.63], [9.59, 7.08, 4.51], [8.04, 1.9, 10.75], [2.64, 8.39, 8.01], [6.84, 1.91, 4.79], [4.82, 7.65, 1.37], [8.12, 1.83, 6.71], [2.64, 7.67, 0.43], [11.52, 10.75, 3.91], [7.98, 5.17, 0.17], [11.16, 2.69, 8.42], [7.47, 7.49, 3.51], [0.28, 11.02, 7.69], [1.84, 5.71, 1.44], [4.51, 7.1, 7.9], [6.54, 10.88, 2.21], [5.11, 3.01, 8.71], [3.56, 6.74, 4.49], [10.44, 9.17, 5.4], [11.05, 0.34, 7.99], [10.41, 8.26, 11.48], [11.24, 3.25, 0.02], [11.34, 8.49, 1.23], [5.02, 10.01, 10.41], [8.56, 10.45, 5.61], [9.16, 0.1, 11.66], [10.95, 6.44, 10.19], [9.32, 6.51, 8.51], [9.22, 5.59, 6.4], [1.02, 4.27, 12.15], [1.51, 7.93, 4.54], [3.07, 3.25, 11.75], [7.28, 4.15, 4.04], [10.03, 10.16, 2.19], [5.14, 4.08, 6.68], [9.67, 11.69, 9.54], [10.77, 6.6, 2.49], [10.69, 1.08, 0.77], [6.55, 8.27, 10.54], [9.89, 3.39, 6.62], [6.93, 1.54, 8.71], [9.55, 0.12, 6.22], [1.36, 10.01, 3.43], [9.98, 3.14, 10.37], [4.96, 4.23, 10.7], [9.37, 3.55, 3.15], [7.24, 9.48, 7.16], [0.51, 6.2, 3.28], [2.59, 7.03, 10.57], [0.8, 3.95, 8.56], [9.33, 1.26, 2.62], [6.93, 5.47, 5.99], [4.72, 2.69, 4.89], [8.99, 5.2, 10.38], [4.5, 9.7, 2.59], [0.74, 5.55, 10.25], [9.98, 4.76, 1.3], [7.12, 7.08, 1.22], [8.31, 10.76, 0.67], [0.82, 7.59, 6.81], [1.17, 5.25, 6.71], [6.68, 3.3, 12.04], [8.23, 8.49, 8.92], [5.1, 12.04, 11.54], [10.76, 0.62, 4.33], [11.45, 9.03, 7.49], [8.18, 8.57, 12.18], [3.45, 5.59, 6.51], [8.09, 9.74, 3.45]]}}, "density": {"method": "It's an input.", "g_per_cm3": 2.06}, "pressure": {"method": "The static pressure at that density, in r²SCAN+rVV10 by our DFT code.", "known_error": "It was within 1.5 GPa of VASP's in 19 films. It depends on the quench, and isn't a prediction of a deposited film's stress.", "gpa": 3.6}, "thermal_conductivity": {"method": "Calculated by the harmonic theory of Allen and Feldman, in r²SCAN+rVV10 without spin, by our plane-wave PAW DFT code. That relaxed the cell's atoms again at its volume, to 0.003 eV/Å, and found its force constants by perturbation theory, at 500 eV and the k-point (¼, ¼, ¼). They were interpolated to 4×4×4 wavevectors, with the long-ranged forces of the Born charges. A mode's diffusivity sums its couplings to the others by the heat flux, and we gave that sum's delta function a Gaussian's standard deviation of 1.1 meV, which is four spacings of the lower half of the modes. The modes have Bose–Einstein statistics, and the structure is frozen at every temperature. Anharmonicity, the long free paths of sound waves, any electrons' heat and a film's interfaces are left out.", "known_error": "It failed its check, and can read far too low. For 17 films of silicon nitride, silicon and carbon at room temperature, it gave a median 0.7 of the measured value, and 0.4 to 1.0 for eight in ten. It told them apart no better than one constant does. Hydrogenated silicon came out at a third of the measured value, and a bulk diamond-like carbon at under a tenth. Three carbon films read 0.8 to 1.5 at room temperature, and 0.4 to 0.9 at 100 K.", "at_300_k_w_per_m_k": 0.614, "along_x_y_and_z_at_300_k_w_per_m_k": [0.561, 0.609, 0.671], "by_temperature_w_per_m_k": {"100 K": 0.38, "150 K": 0.487, "200 K": 0.55, "250 K": 0.589, "300 K": 0.614, "400 K": 0.642, "500 K": 0.656, "600 K": 0.665}}, "dielectric_response": {"method": "Perturbation theory in r²SCAN+rVV10 by our DFT code, on a shifted 2×2×2 mesh, with the ions' part from the harmonic modes at Γ. One soft mode can dominate that part in a cell.", "known_error": "These weren't checked against measurements, and defect levels in a quenched cell's gap can inflate them. In 16 cells the electronic constant was a median 7% above that of a method in VASP, and the static one 11%.", "electronic_dielectric_constant": 11.4, "static_dielectric_constant": 12.4, "mean_born_charges_e": {"C": -0.4, "H": -0.27, "Si": 0.18}}, "notes_on_the_results": {"caution": ["Some or all of this glass's cells have partly unmixed, into domains about as wide as a cell. So the values can depend on the cell's size, and needn't be a uniform glass's."], "remarks": ["The cells together hold free molecules, which a real film might lose: 6 C2H6, 21 CH4."]}, "run_times": ["r²SCAN+rVV10 relaxation, perturbation theory with a field and Allen–Feldman sums in our DFT code (129 atoms): 1,983 s on 16 vCPUs (AMD EPYC)."]}